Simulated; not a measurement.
{"film": "amorphous In–Ga–Zn oxide (In:Ga:Zn = 1:3:2)", "defect": "an oxygen vacancy", "method": "Plane-wave PAW DFT in VASP 6.6.1, with the potentials In_d, Ga_d_GW, Zn, O and H, at 450 eV, in a periodic amorphous cell of about 72 metal atoms, made self-consistent at the one k-point (¼, ¼, ¼). Each run begins with a rough one in PBEsol, which in a charged cell gives a BRMIX warning, as it starts from neutral atoms. Every run is a single point at a structure that r²SCAN relaxed in our DFT code, in a cell that a learned potential had quenched. A defect's structure is a minimum from a search about one site. It needn't be the lowest there, nor its charge the stable one. The cell has one defect for about 100 O, and a uniform background cancels any charge. Its O are matched to the perfect film's by the least movement, which also names any vacant site, and a distance from the defect is from the nearest of that site and its H. r²SCAN and LAK are meta-GGAs, and HSE06 is a screened hybrid. A quadrupole coupling, as NMR sees it, is C_Q = eQV_zz/h, where V_zz is the largest principal value in size of the electric field gradient at the nucleus, with the atoms at rest and no spin. η is that tensor's asymmetry, from 0 to 1, and near 1 the sign of C_Q means little. Q is 2.85783 for ²H, −25.58 for ¹⁷O, 772 for ¹¹⁵In, 107 for ⁷¹Ga and 122 for ⁶⁷Zn, in mb (Pyykkö, Mol. Phys. 116, 1328, 2018), the last good to 8%. The cores are frozen, so their polarisation is left out. The atoms described are any H, any hydroxyl's O, the nearest metal to any H on metal and, where electrons are trapped, the nearby metal or pair of metals whose spheres gain most s electrons in r²SCAN. Beside an H, those must also match the metals that hold the electrons in our DFT code. If that leaves no O or no metal, the most changed one is added, which is that within 4 Å whose 1s level the defect moves most, up or down. In, Ga and Zn count as bonded to O within 2.65, 2.35 and 2.5 Å, and to H within 2.45, 2.2 and 2.25, and H to O within 1.3.", "film's_making": "The film is modelled by 8 cubic, periodic and stoichiometric cells of 168 atoms, with no surface and no hydrogen of their own. A learned potential cooled each from a melt, at 10 K/ps from 1,900 to 700 K, at no pressure. r²SCAN relaxed the cells to zero pressure, though a cube keeps a shear stress of about 1 GPa, and aged them: it put a vacancy (neutral, and +2) or a proton at each O, or a hydride beside each metal atom, relaxed, undid that and relaxed again, and kept any form that was over 0.04 eV lower with no O–O or metal–metal bond. A wider search can still find lower ones. A sputtered or ALD film isn't made so, and its structure may differ.", "known_errors": "Against PySCF's r²SCAN with all electrons in 11 small molecules, the gradients at In, Ga and Zn were on average 10 to 12% too small with the usual potentials, and 2 to 4% with semicore ones, which free the next s and p shells. With either they were about 4% too small at O, and 3% too large at H. In four cells of amorphous InGaZnO₄, semicore potentials raised In's by 10%, Ga's by 9% and Zn's by 4%. No value here is corrected for that. In five defects' cells with the usual potentials, a cutoff of 600 eV or four k-points moved an element's in r²SCAN by under 1% on average. No larger cell was tried, and no second code has repeated a film.", "lab_check": "Against seven measured couplings of Zn, Ga and O in crystalline oxides and hydroxides, r²SCAN's median miss was 20%, which misses our bar of 15%, LAK's 20% and HSE06's 18%. r²SCAN's were 20 to 26% too small at three Ga, 43% at the one Zn, and up to 17% too large at three O. With semicore potentials, which we tried afterwards, its median miss was 18%. We found none at In or H, or in a film.", "series": "Quadrupole couplings: oxygen vacancies in amorphous In–Ga–Zn oxide (In:Ga:Zn = 1:3:2)", "cell": {"name": "cell 4, site 157", "atoms_with_no_defect": "In12 Ga36 Zn24 O96", "side_Å": 12.92, "film's_density_g/cm³": 5.48}, "charge": "+2", "metals_about_the_vacant_site_in_the_perfect_film": "GaZn2", "atoms_within_4_Å_of_the_defect_or_described_below,_by_their_numbers_in_this_cell,_xyz_in_Å": "the vacant site: 0.00 0.00 0.00; O 76: -1.37 1.75 0.69; Zn 63: -0.41 1.07 2.11; Zn 51: -2.28 1.03 -0.76; Ga 34: 1.62 -1.07 -1.99; O 164: 0.05 -1.98 -2.24; O 99: 2.21 -1.99 -0.44; O 98: 0.01 2.17 -2.09; O 118: -2.17 0.02 -2.40; O 111: 2.48 0.52 -2.14; O 140: 2.21 2.52 -0.08; Ga 27: -1.74 -1.76 -2.26; Ga 12: 1.79 2.18 -1.85; O 81: -0.40 -0.29 3.42; Ga 45: 3.00 -1.60 1.25; O 103: -2.63 -2.43 -0.78; O 139: 0.85 2.51 2.54; O 115: 1.79 -2.02 2.59; Zn 65: -0.89 1.11 -3.48; O 75: -3.80 0.03 0.10; O 82: -2.52 -1.94 2.10; Zn 67: 0.99 3.61 0.95", "nuclei": [{"nucleus": "¹⁷O of atom 164", "is": "the most changed O within 4 Å", "neighbours_(and_how_many_O_each_metal_has)": "Ga at 1.80 Å (4 O), Ga at 1.83 Å (4 O), Ga at 2.34 Å (5 O)", "from_the_defect_Å": 2.99, "in_the_perfect_film": "Ga at 1.85 Å (4 O), Ga at 1.89 Å (4 O), Ga at 1.96 Å (5 O)", "moved_from_there_Å": 0.2, "in_the_perfect_film_in_r²SCAN": {"C_Q_MHz": 5.67, "η": 0.42}, "C_Q_MHz": {"r²SCAN": -5.51, "LAK": -5.14, "HSE06": -5.73}, "η": {"r²SCAN": 0.96, "LAK": 0.97, "HSE06": 0.93}}, {"nucleus": "⁶⁷Zn of atom 63", "is": "the most changed metal within 4 Å", "neighbours": "O at 1.84, 1.89 and 1.95 Å; nearest metal Ga at 2.91 Å", "from_the_defect_Å": 2.4, "in_the_perfect_film": "O at 1.96, 1.97, 1.98 and 2.03 Å; nearest metal Zn at 2.83 Å", "moved_from_there_Å": 0.45, "in_the_perfect_film_in_r²SCAN": {"C_Q_MHz": 18.0, "η": 0.53}, "C_Q_MHz": {"r²SCAN": 53.1, "LAK": 53.9, "HSE06": 53.9}, "η": {"r²SCAN": 0.42, "LAK": 0.4, "HSE06": 0.46}}], "other_atoms_within_4_Å": {"columns": "the atom (and its neighbours), its distance from the defect in Å, C_Q in MHz in the perfect film in r²SCAN, the same here in r²SCAN, LAK and HSE06, and η here in r²SCAN", "rows": ["O 76 (Zn3, was GaZn3) 2.33 -2.03 5.37 5.17 5.42 0.28", "Zn 51 (4 O) 2.62 34.5 -32.0 -32.2 -33.4 0.87", "Ga 34 (4 O) 2.78 -11.9 32.5 32.5 33.7 0.76", "O 99 (Ga3) 3.01 5.91 6.24 5.74 6.47 0.35", "O 98 (Ga2Zn) 3.01 4.69 5.27 4.86 5.46 0.31", "O 118 (GaZn3) 3.24 -1.72 2.04 1.87 2.15 0.80", "O 111 (Ga2Zn) 3.32 5.35 5.06 4.73 5.25 0.68", "O 140 (Ga2Zn) 3.35 4.76 4.78 4.41 4.98 0.60", "Ga 27 (4 O) 3.35 7.1 9.7 9.7 10.2 0.82", "Ga 12 (4 O) 3.38 13.5 9.8 9.7 10.2 0.26", "O 81 (Ga2Zn) 3.45 6.31 6.42 5.99 6.60 0.43", "Ga 45 (4 O) 3.62 -17.1 -15.3 -15.2 -16.0 0.09", "O 103 (Ga2Zn) 3.66 5.97 5.94 5.47 6.13 0.58", "O 139 (GaZn2) 3.67 4.00 3.14 2.98 3.25 0.48", "O 115 (Ga2Zn) 3.74 6.44 6.46 5.95 6.66 0.39", "Zn 65 (4 O) 3.76 21.9 21.6 22.2 21.9 0.69", "O 75 (Ga2Zn) 3.80 3.49 3.87 3.58 4.04 0.22", "O 82 (Ga3) 3.81 5.89 5.66 5.25 5.84 0.41", "Zn 67 (4 O) 3.87 10.9 14.6 14.8 15.1 0.50"]}, "run_times": ["r²SCAN ground state, with core levels and field gradients, in VASP, 2 runs (167 to 168 atoms): 741 to 820 s each on 16 vCPUs (Intel Xeon).", "LAK ground state, with core levels and field gradients, in VASP (167 atoms): 462 s on 16 vCPUs (AMD EPYC).", "HSE06 ground state, with core levels and field gradients, in VASP (167 atoms): 2,898 s on 16 vCPUs (Intel Xeon)."]}